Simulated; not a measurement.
{"formula": "TmRh3B", "space_group": "Pm-3m", "property": "magnetic moments under pressure", "method": {"name": "r²SCAN, from cells of slightly less and more volume with the shape and atoms relaxed, at 0 K", "program": "our DFT code", "known_error": "In our tests of r²SCAN on three strongly magnetic metals, the net moment's fall with pressure was within 12% of the measured one in two of them, but three times too small in YFe₂, and in 29 crystals whose d ln m/d ln V was 1 or more, another meta-GGA found no magnetic order in half, and typically differed by a factor of two in the rest; none of those tests used our PAW files with 4f in the core."}, "notes": ["The remaining notes are on the crystal's structure and ground state.", "Tm is calculated as trivalent, with its 4f electrons held in the core, so their moment and levels are left out. Its PAW file is pslibrary's, regenerated with an added f projector that was set by agreement with VASP."], "caution": "The crystal's structure or ground state is in some doubt; see the notes after the results.", "structure": {"cell": {"a": 4.145}, "sites": [["Tm", "1a", 0, 0, 0], ["Rh", "3c", 0, 0.5, 0.5], ["B", "1b", 0.5, 0.5, 0.5]], "relaxed_in": "r²SCAN", "starting_structure": "a measured one from the Crystallography Open Database"}, "values": {"log_moment_slope_with_log_volume": 7.06, "hydrostatic_bulk_modulus_GPa": 203}, "ground_state": {"method": "r²SCAN", "program": "our DFT code", "energy_above_hull_meV_per_atom": 0, "magnetic_order_without_4f_moments": "ferromagnetic", "kind_of_order_is_decided_in_this_method": false}, "notes_on_the_results": {"notes": ["With 2% less and more volume (steps of 0.02 in ln V), and the shape and atoms relaxed, in the same magnetic order, the pressure changes by +4.25 and −3.87 GPa, which is a bulk modulus of 203 GPa.", "The integral of the spin density's size, which is 0.13 μB per atom, changes by −14.03% when squeezed and by +14.21% when stretched, so d ln m/d ln V is 7.06. The net moment changes by −0.060 and +0.060 μB per formula unit.", "The remaining notes are on the crystal's structure and ground state.", "The magnetic order is undecided, since the lowest states are too close to rank with confidence. DFT often gives a metal weak moments, outside its 4f shells, that the real one lacks, so this one's may not be real."]}, "run_times": {"this_property": ["Our DFT code, r²SCAN relaxation in a fixed cell, 3 runs (5 atoms, 1,372 k-points, spin-polarised, 1 step): 7 to 10 s each on 16 vCPUs (AMD EPYC), summing to 24 s."]}}